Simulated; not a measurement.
{"formula": "Cs2CaCl3F", "space_group": "Immm", "property": "refractive index and optical absorption", "method": {"name": "r²SCAN+rVV10 by independent particles, moved to HSE06's gap, without excitons, local fields, phonons or spin–orbit coupling", "program": "dft", "known_error": "In our tests on 54 crystals with direct gaps over 1.2 eV, it missed the refractive index measured below the gap by 3% on average, while Abbe numbers were about a quarter too high, and absorption near the edge was often only half the measured."}, "notes": ["The onsets rest on HSE06's gap, which is too narrow in such halides, and leave out excitons, which lower a real edge and so take back part of that error. In our tests on five, that gap lay from 1.5 eV under the measured edge of absorption to 0.3 above it.", "The remaining notes are on the crystal's structure and ground state.", "The gap of a halide in r²SCAN+rVV10 is typically 25 to 35% too narrow, by our tests."], "structure": {"cell": {"a": 4.43, "b": 5.454, "c": 17.695}, "sites": [["Cs", "4i", 0, 0, 0.3515], ["Ca", "2a", 0, 0, 0], ["Cl", "2d", 0.5, 0, 0.5], ["Cl", "4i", 0, 0, 0.1567], ["F", "2b", 0, 0.5, 0.5]], "relaxed_in": "r²SCAN+rVV10", "starting_structure": "a calculated one from the Alexandria database"}, "values": {"refractive_index_at_long_wavelengths": 1.61, "electronic_permittivity": 2.6, "refractive_index_at_589_nm": 1.63, "refractive_index_at_589_nm_by_polarisation": {"along a": 1.62, "along b": 1.64, "along c": 1.64}, "birefringence_at_long_wavelengths": 0.02, "birefringence_at_589_nm": 0.021, "abbe_number": 52, "onset_of_direct_absorption_at_1_per_μm_eV": 6.9, "onset_above_band_gap_eV": 0.1, "onset_of_direct_absorption_at_10_per_μm_eV": 7.37, "direct_absorption_at_589_nm_per_μm": 0, "efficiency_of_an_ideal_solar_cell_0.5_μm_thick_by_direct_absorption_percent": 0.0}, "ground_state": {"method": "r²SCAN+rVV10", "program": "dft", "energy_above_hull_meV_per_atom": 42, "magnetic_order": "none"}, "notes_on_the_results": {"notes": ["Every transition is moved up by 0.78 eV, which makes the least direct gap 6.80 eV, as in HSE06. That is also its band gap.", "The transition across r²SCAN+rVV10's least direct gap, at Γ, is allowed: its Kane energy 2|p|²/m is 1.47 eV, as a mean over polarisations (4.4 along a, 0.00 along b and 0.00 along c). Another strong transition lies only 0.09 eV higher, and isn't counted.", "Some polarisation reaches 1 per μm at 6.83 eV, and at 6.99 eV all of them do, a spread of 0.16 eV. By axis, it is first reached at 6.83 eV along a, 6.91 eV along b and 6.99 eV along c.", "Up to 14 eV, the mean ε₂, smoothed by 0.1 eV, has peaks of 2.1 at 8.2 eV, 4.0 at 9.7 eV and 3.3 at 13.6 eV."]}, "run_times": {"this_property": ["HSE06 single point with band energies (7 atoms, 40 k-points, bands at 4 k-points): 10 s on 16 vCPUs (Intel Xeon).", "r²SCAN+rVV10 single point with independent-particle optics (7 atoms, 80 k-points, 40-point k-mesh for the optics, 74 bands, k·p interpolation between the k-points): 50 s on 4 vCPUs (Intel Xeon).", "r²SCAN+rVV10 single point with independent-particle optics (7 atoms, 80 k-points, 1 k-point for the optics, 29 empty bands): 17 s on 4 vCPUs (Intel Xeon).", "Together these used 7.1 vCPU-minutes."]}}